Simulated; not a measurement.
{"formula": "TiFe14Ge", "space_group": "Cmmm", "property": "magnetic ground state among collinear orders", "method": {"name": "r²SCAN", "program": "dft", "known_error": "On metals of V to Ni other than oxides and halides in our tests, it told rightly whether a magnet has a net moment or is an antiferromagnet in 82 of 96, made strong magnets' net moments 14% too large on average, and gave moments to 13 of 22 that have no magnetic order. Its competing phases and elements may have used any of our builds. Put on one zero, their energies agreed within 0.13 meV per atom in nine of ten, but about one magnetic run in fifty ended in another state."}, "notes": ["The moments are spins alone, and a site's is that within a sphere whose radius is about 0.4 of its atom's shortest bond.", "A label such as Fe1 counts that element's sites, in the structure's order.", "Moments that are too large can reverse the polarisation's sign, as they do in iron.", "r²SCAN puts the magnetic metals Cr, Fe and Co too low in energy beside many of their compounds, so one that has been made can seem unstable, most of all where that element is among its competing phases.", "In our tests r²SCAN made most magnetic metals' net moments too large, a few by over half. A weak moment can be several times too large, and even a large one may not be real."], "caution": "Some of these results are doubtful; see the notes after them.", "structure": {"cell": {"a": 5.793, "b": 8.152, "c": 8.151}, "sites": [["Ti", "2a", 0, 0, 0], ["Fe", "2c", 0.5, 0, 0.5], ["Fe", "2d", 0, 0, 0.5], ["Fe", "4e", 0.25, 0.25, 0], ["Fe", "4f", 0.25, 0.25, 0.5], ["Fe", "8n", 0, 0.2513, 0.2507], ["Fe", "8o", 0.2488, 0, 0.2576], ["Ge", "2b", 0.5, 0, 0]], "relaxed_in": "r²SCAN", "starting_structure": "a calculated one from the Alexandria database"}, "values": {"magnetic_order": "ferrimagnetic", "kind_of_order_is_decided_in_this_method": true, "net_moment_μB_per_formula_unit": 34.27, "magnetisation_T": 2.08, "site_moments_μB": {"Ti": -1.01, "Fe1": 2.82, "Fe2": 2.71, "Fe3": 2.42, "Fe4": 2.81, "Fe5": 2.77, "Fe6": 2.67, "Ge": -0.08}, "spin_polarisation_at_fermi_level_percent": -38, "list_of_orders": [{"order": "the ground state's order (spins opposed in none of the Fe2–Fe6 pairs at 2.45 Å, none of the Fe1–Fe6 pairs at 2.45 Å, none of the Fe4–Fe5 pairs at 2.50 Å, all of the Fe3–Ti pairs at 2.50 Å and none of the Fe3–Fe5 pairs at 2.50 Å)", "energy_meV_per_magnetic_atom": 0}, {"order": "spins opposed in none of the Fe2–Fe6 pairs at 2.45 Å, none of the Fe1–Fe6 pairs at 2.45 Å, none of the Fe4–Fe5 pairs at 2.50 Å and half of the Fe3–Fe5 pairs at 2.50 Å (no moment on Ti)", "energy_meV_per_magnetic_atom": 79}, {"order": "spins opposed in all of the Fe2–Fe6 pairs at 2.45 Å, none of the Fe1–Fe6 pairs at 2.45 Å, none of the Fe4–Fe5 pairs at 2.50 Å, all of the Fe3–Ti pairs at 2.50 Å and none of the Fe3–Fe5 pairs at 2.50 Å", "energy_meV_per_magnetic_atom": 100}]}, "ground_state": {"method": "r²SCAN", "program": "dft", "energy_above_hull_meV_per_atom": 31}, "notes_on_the_results": {"notes": ["By their coarse meshes of k-points, the list's energies can be several meV off.", "The polarisation is averaged over about 0.1 eV, and is negative since it favours the minority spin.", "This is the lowest state found from 89 collinear starts. The list's distances and energies, per Fe, are from rougher runs with fewer k-points, on the structure relaxed from parallel spins. Some spins of a parallel start turned over by themselves, so there is no relaxed parallel state to compare with. The list leaves out further states, from +113 up."]}}